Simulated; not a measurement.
{"formula": "K2LiNpS4", "space_group": "P2/m", "property": "effective masses", "method": {"name": "r²SCAN without spin–orbit coupling or phonons, as the bare bands' conductivity masses, averaged over each edge's carriers at 300 K", "program": "The DFT code and BoltzTraP2 26.3.1"}, "notes": ["A carrier's mass is the harmonic mean over directions.", "The distance to the next band is the least at one k-point, among the states within 0.1 eV of the edge.", "The moments are held in their order, which a real crystal may have lost at 300 K. Another order, even of nearly the same energy, can halve or double a heavy mass.", "Values are capped at 50 mₑ. A heavier mass is only rough, and the interpolation's noise can make it far too light.", "In reality an actinide's 5f bands are much changed by spin–orbit coupling and by correlation, which are left out, so the figures for any edge that is made of them are only a rough guide.", "The remaining notes are on the crystal's structure and ground state.", "A partly filled 5f shell has several states in r²SCAN, and a calculation can end in one that is up to 0.1 eV per atom above the lowest, with another gap and another ranking of the magnetic orders.", "The ground state's moments on neptunium are the spins alone, without the orbital moments that spin–orbit coupling brings. The real moments on neptunium, and their order, may be quite different, or they may vanish.", "r²SCAN puts the filled 5f levels of neptunium too high and the empty ones too low, so the real gap may be much wider than r²SCAN's.", "With spin–orbit coupling a gap in r²SCAN is usually too narrow, so it needn't be nearer the real one than the gap without.", "r²SCAN can choose the wrong magnetic order, or give one to a crystal that really has none."], "caution": "Some of these results are doubtful; see the notes after them.", "structure": {"cell": {"a": 6.688, "b": 4.083, "c": 7.577, "beta": 107.24}, "sites": [["K", "1a", 0, 0, 0], ["K", "1e", 0.5, 0.5, 0], ["Li", "1f", 0, 0.5, 0.5], ["Np", "1g", 0.5, 0, 0.5], ["S", "2m", 0.2572, 0, 0.6963], ["S", "2n", 0.2721, 0.5, 0.302]], "relaxed_in": "r²SCAN", "starting_structure": "a calculated one from the Alexandria database"}, "values": {"electron_mass_mₑ": 9.8, "electron_masses_by_direction_mₑ": {"along b": 4.3, "at 2° from c": 15, "at 2° from the normal to the bc plane": "over 50"}, "electron_density_of_states_mass_mₑ": 7.5, "effective_density_of_conduction_states_at_300_K_per_cm3": 5.1e+20, "distance_to_the_next_conduction_band_of_its_spin_eV": 0.01, "hole_mass_mₑ": 3.2, "hole_masses_by_direction_mₑ": {"along b": 1.1, "along c": "over 50", "normal to the bc plane": "over 50"}, "hole_density_of_states_mass_mₑ": 6.3, "effective_density_of_valence_states_at_300_K_per_cm3": 4e+20, "distance_to_the_next_valence_band_of_its_spin_eV": 0.38}, "ground_state": {"method": "r²SCAN", "program": "dft", "energy_above_hull_meV_per_atom": 82, "magnetic_order": "antiferromagnetic"}, "notes_on_the_results": {"notes": ["Electrons: 4.29 mₑ along b, 15.0 at 2° from c and 150 at 2° from the normal to the bc plane, with a harmonic mean of 9.80. Their density-of-states mass, with all bands and valleys, is 7.47 mₑ. At the edge's own wavevector, the next band of its spin lies 0.17 eV higher. Among the states within 0.1 eV of the edge, that vertical distance falls to about 0.01 eV.", "Holes: 1.06 mₑ along b, 350 along c and 7300 normal to the bc plane, with a harmonic mean of 3.16. Their density-of-states mass, with all bands and valleys, is 6.35 mₑ. At the edge's own wavevector, the next band of its spin lies 0.56 eV lower. Among the states within 0.1 eV of the edge, that vertical distance falls to about 0.38 eV.", "The gap of these bands, 0.86 eV, is well under HSE06's, 1.69, so their edges may be other states than the real ones, or have other shapes.", "The magnetic cell is twice as large as the crystal's primitive cell. That folds the bands, so the next band can be the same one, brought from another wavevector."], "on_the_method": {"known_error": "We have no test on magnets or on bands as narrow as its electrons' and holes', whose masses depend strongly on the functional, and whose real carriers often hop as small polarons."}}, "run_times": {"this_property": ["r²SCAN single point with band energies, 5 runs (16 atoms, 120 k-points, spin-polarised): from 26 s (bands at 46 k-points) to 2.5 min (bands at 261 k-points) on 16 vCPUs (Intel Xeon), summing to 6.6 min.", "BoltzTraP2, band interpolation and Boltzmann transport (16 atoms, 14 bands, 293 irreducible k-points): 5 s on 4 vCPUs (AMD EPYC).", "Together these used 1.8 vCPU-hours."]}}